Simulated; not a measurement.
{"formula": "Ge3Si13", "space_group": "P1", "property": "spin–orbit splittings at the band edges", "method": {"name": "r²SCAN with spin–orbit coupling", "program": "dft", "known_error": "In our tests on 11 semiconductors with no atom heavier than tellurium, r²SCAN's split-off energies were typically 5% under the measured ones (in Carrier and Wei, arXiv:cond-mat/0403409), while its gaps are usually too narrow, and its spin splittings have had only one test against measurement (Sakano et al., arXiv:1205.3005)."}, "notes": ["The bands, and so the gap, were made self-consistent with spin–orbit coupling, with no atom moved.", "Coordinates of k are in the reciprocal axes of the conventional cell."], "values": {"r²SCAN_gap_without_the_coupling_eV": 0.75, "r²SCAN_gap_with_the_coupling_eV": 0.72, "valence_top_at": "Γ", "conduction_bottom_at": "near k = (0.42, −0.58, 0.33)", "valence_split_off_energy_eV": 0.096, "valence_spin_splitting_meV": 0, "valence_spin_splitting_coefficient_α_eV_Å": "under 0.05", "conduction_spin_splitting_meV": 0}, "structure": {"cell": {"a": 6.714, "b": 8.667, "c": 12.257, "alpha": 106.43, "beta": 90, "gamma": 104.97}, "sites": [["Ge", "1a", 0, 0, 0], ["Ge", "1a", 0.0032, 0.497, 0.2536], ["Ge", "1a", 0.1283, 0.8701, 0.1274], ["Ge", "1a", 0.1905, 0.0639, 0.3193], ["Ge", "1a", 0.3793, 0.6246, 0.8759], ["Ge", "1a", 0.8143, 0.4341, 0.9385], ["Si", "1a", 0.0653, 0.1853, 0.6891], ["Si", "1a", 0.0655, 0.6875, 0.4431], ["Si", "1a", 0.13, 0.3708, 0.8758], ["Si", "1a", 0.1901, 0.5599, 0.5647], ["Si", "1a", 0.2516, 0.7503, 0.7496], ["Si", "1a", 0.2558, 0.2512, 0.0017], ["Si", "1a", 0.3173, 0.9346, 0.4436], ["Si", "1a", 0.3197, 0.4359, 0.189], ["Si", "1a", 0.3789, 0.1247, 0.6286], ["Si", "1a", 0.4431, 0.3147, 0.3156], ["Si", "1a", 0.4449, 0.8107, 0.0662], ["Si", "1a", 0.5025, 0.9987, 0.7522], ["Si", "1a", 0.5033, 0.4998, 0.5024], ["Si", "1a", 0.5612, 0.1819, 0.9396], ["Si", "1a", 0.566, 0.6866, 0.1912], ["Si", "1a", 0.6273, 0.3732, 0.626], ["Si", "1a", 0.6268, 0.8721, 0.3786], ["Si", "1a", 0.6854, 0.0616, 0.0664], ["Si", "1a", 0.6932, 0.5614, 0.8108], ["Si", "1a", 0.7492, 0.2452, 0.2538], ["Si", "1a", 0.7527, 0.7488, 0.5031], ["Si", "1a", 0.8139, 0.937, 0.6888], ["Si", "1a", 0.8719, 0.123, 0.3798], ["Si", "1a", 0.8734, 0.6217, 0.1282], ["Si", "1a", 0.9395, 0.8102, 0.8105], ["Si", "1a", 0.9394, 0.3113, 0.5655]], "relaxed_in": "r²SCAN", "starting_structure": "a calculated one from the Open Quantum Materials Database"}, "ground_state": {"method": "r²SCAN", "program": "dft", "energy_above_hull_meV_per_atom": 5, "magnetic_order": "none"}, "notes_on_the_results": {"notes": ["Without the coupling, the valence edge at Γ has three levels within 11 meV. With it, the second pair of levels there lies 8.2 meV lower than the first, and the third 101 meV lower. That fits one threefold level which the crystal field has split, with a split-off energy of 96 meV, though the levels' orbitals weren't examined.", "Without the coupling, the conduction edge isn't a threefold level that lies clear of the other bands, so it gets no split-off energy.", "Spins at the valence edge: the band's two branches lie within 1 meV of each other. Near Γ they have no splitting that is linear in k, or one with a coefficient under 0.05 eV Å.", "Spins at the conduction edge: the band's two branches lie within 1 meV of each other. The edge lies 0.162 Å⁻¹ from the zone-boundary point k = (0.5, −0.5, 0.5), where time reversal makes them meet, and 289 meV lower than the band there. That is more than the splitting, so the edge has been moved by something else, and no linear coefficient describes it.", "The remaining notes are on the crystal's structure and ground state.", "At its size, the gap in r²SCAN is typically 20 to 40% too narrow, by our tests, and can be under half the real one."]}, "run_times": {"this_property": ["r²SCAN+SOC single point with band energies (32 atoms, 24 k-points, with a search for the band edges over many further k-points): 3.0 min on 16 vCPUs (AMD EPYC)."]}}